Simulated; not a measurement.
{"formula": "Ni2Si", "space_group": "Pnma", "property": "the elastic constants, and the bulk, shear and Young's moduli", "method": {"name": "small strains, starting from the crystal as relaxed in r²SCAN", "program": "VASP 6.6.1", "run_in": "r²SCAN", "as_run": ["VASP strained the relaxed crystal, in r²SCAN."], "in_general": "The cell is strained slightly along each independent direction, its atoms are relaxed, and the elastic constants are read from the stresses, in the ground state's own method and magnetic order. The moduli are Hill's means for a dense polycrystal at 0 K. They say how a perfect crystal gives at first, and nothing of when it yields or breaks. Our DFT code, VASP or ABINIT gives the forces and stresses, and our own scripts fit the constants to them. Outside our DFT code they also relax the atoms, and they correct VASP's stress for its cutoff."}, "notes": ["VASP strained the relaxed crystal, in r²SCAN."], "values": {"bulk_modulus_in_GPa": 214, "shear_modulus_in_GPa": 73, "Young's_modulus_in_GPa": 197}, "structure": {"cell": {"a": 4.938, "b": 3.697, "c": 6.997}, "sites": [["Ni", "4c", 0.0424, 0.25, 0.2053], ["Ni", "4c", 0.1701, 0.25, 0.5598], ["Si", "4c", 0.2104, 0.25, 0.8855]], "relaxed_in": "r²SCAN", "starting_structure": "a measured one from the Crystallography Open Database"}, "notes_on_the_results": {"notes": ["Elastic constants in GPa (atoms relaxed under strains of about 2%, x along a and y in the plane of a and b): C₁₁ = 250, C₁₂ = 160, C₁₃ = 158, C₂₂ = 375, C₂₃ = 173, C₃₃ = 366, C₄₄ = 64.6, C₅₅ = 61.6, C₆₆ = 80.4.", "A polycrystal, by Hill's mean: bulk modulus 214 GPa, shear modulus 73.1 GPa, Young's modulus 197 GPa, Poisson's ratio 0.35."]}, "run_times": {"this_calculation": ["The learned potential PET-OMat, finite-difference Hessian to precondition DFT's relaxation, 6 runs (12 atoms): 12 to 14 s each on 4 vCPUs (AMD EPYC), summing to 79 s.", "VASP, r²SCAN relaxation in a fixed cell for the elastic constants, 6 runs (12 atoms, 1,728 k-points): from 65 min (4 steps) to 4.9 h (6 steps) on 32 vCPUs, summing to 15 h.", "Together these used 488 vCPU-hours."]}}